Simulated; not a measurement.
{"formula": "HfTiI6", "space_group": "C2/m", "property": "orbital make-up of the electronic states", "method": {"name": "r²SCAN+U+rVV10 (U = 1.4 eV on Ti), with Löwdin's projections of the states", "program": "our DFT code", "known_error": "In our tests on eleven compounds of Cr to Ni, VASP's U, which acts on other orbitals than our DFT code's, gave the d states 1 to 9 points more of the valence edge, in one made the lowest empty state another band's, and moved the d states' centre up by up to 0.4 eV and the anion's p down by up to 0.6 in the five where those were compared, while another choice of orbitals often changes a share by 10 to 60% of itself."}, "notes": ["Our DFT code projects the states on free atoms' orbitals, made orthogonal by Löwdin's method, and our own script averages over energy, so counts and shares are approximate.", "A shell's centre is the mean energy of the middle 80% of its filled states, over all its element's atoms, and its marks are the means around their 10% and 90% points. Its count includes its share of the bonds, so a formally empty shell has one too.", "Energies are from the valence-band top, and states are counted down to −17 eV. A shell may have gaps between its marks, so its centre is a mean and needn't be a level. Weight in a distant band can pull a mark far out, and the centre too.", "The U lowers the filled states of the shell that it acts on and raises the empty ones, so these figures depend on its size.", "The shares of the highest filled and the lowest empty state are means over any states that are degenerate with them. Those within 0.3 eV can differ, since a flatter band nearby can outweigh that state.", "The rest of the states lies in shells that aren't named, such as most elements' outer s, or in no orbital, as between the atoms. Most metals' empty p shells aren't projected on, so their neighbours' counts and shares take in part of that weight.", "These states are calculated without spin–orbit coupling, which would split Hf 5d and I 5p.", "The remaining notes are on the crystal's structure and ground state.", "In our tests on five chlorides and bromides, the gap in r²SCAN with a U was up to 1.5 eV too narrow.", "r²SCAN+U+rVV10 can choose the wrong magnetic order, or give one to a crystal that really has none.", "With a U, an order of the d orbitals can distort a crystal far more than it really does."], "caution": "The crystal's structure or ground state is in some doubt; see the notes after the results.", "structure": {"cell": {"a": 7.21, "b": 12.49, "c": 6.774, "beta": 90.23}, "sites": [["Hf", "2a", 0, 0, 0], ["Ti", "2c", 0, 0, 0.5], ["I", "4i", 0.3216, 0, 0.2439], ["I", "8j", 0.1589, 0.161, 0.7541]], "relaxed_in": "r²SCAN+U+rVV10 (U = 1.4 eV on Ti)", "starting_structure": "a calculated one from the Open Quantum Materials Database"}, "values": {"filled_shells": {"Hf 5d": {"electrons_per_atom": 2.7, "centre_eV": null, "lower_mark_eV": null, "upper_mark_eV": -1.7}, "Ti 3d": {"electrons_per_atom": 2.7, "centre_eV": -1.26, "lower_mark_eV": -4.1, "upper_mark_eV": -0.1}, "I 5p": {"electrons_per_atom": 5.3, "centre_eV": -2.6, "lower_mark_eV": -4.1, "upper_mark_eV": -1.3}}, "shares_within_0.3_eV_of_the_valence_band_top_percent": {"Ti 3d": 70, "I 5p": 23, "Hf 5d": 5, "the rest": 1}, "shares_within_0.3_eV_of_the_conduction_band_bottom_percent": {"Hf 5d": 59, "I 5p": 20, "Ti 3d": 18, "the rest": 4}, "shares_of_the_highest_filled_state_percent": {"Ti 3d": 72, "I 5p": 26, "Hf 5d": 1, "the rest": 1}, "shares_of_the_lowest_empty_state_percent": {"Hf 5d": 64, "I 5p": 20, "Ti 3d": 12, "the rest": 4}}, "ground_state": {"method": "r²SCAN+U+rVV10", "program": "our DFT code", "energy_above_hull_meV_per_atom": 0, "magnetic_order": "antiferromagnetic"}, "notes_on_the_results": {"notes": ["Part of Hf 5d lies far down, among the s bands, which pull its lower mark down to −9.8 eV, and can pull its centre too, which comes out at −3.56 eV, so neither is given as a value.", "The remaining notes are on the crystal's structure and ground state.", "The crystal's structure is within 0.1 Å of space group P-31m.", "The crystal's relaxation began in space group P-31m with 8 atoms in the primitive cell, and didn't keep that symmetry.", "The electrons with a U may settle in several states, and this is the lowest that a search found in this cell."]}, "run_times": {"this_property": ["Our DFT code, r²SCAN+U+rVV10 single point with density of states (16 atoms, 48 k-points, 324-point k-mesh for the density of states, spin-polarised): 86 s on 16 vCPUs (AMD EPYC)."]}}